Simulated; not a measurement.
{"formula": "Li4Hg", "space_group": "I4/m", "property": "Bader charges", "method": {"name": "r²SCAN, with Bader's analysis of the density", "program": "our DFT code", "known_error": "In our tests on over 100 crystals, our DFT code's and VASP's mean charges of an element differed by 0.01 e in the median, and by about 0.3 e at most, in perchlorates, where our DFT code's match a calculation with all the electrons."}, "notes": ["A Bader charge is not an oxidation state: in a salt it's usually smaller, and in an alloy it also counts how the atoms share the space.", "Our own script averages the atoms' charges, and gives any maximum of the density on a bond between two like atoms of a non-metal or metalloid to those atoms.", "Electrons between the atoms, as in an electride, count as an atom's unless the density has a maximum there.", "The values leave out spin–orbit coupling."], "structure": {"cell": {"a": 6.42, "c": 4.286}, "sites": [["Li", "8h", 0.2097, 0.3936, 0], ["Hg", "2a", 0, 0, 0]], "relaxed_in": "r²SCAN", "starting_structure": "a calculated one from the Alexandria database"}, "values": {"mean_charges_e": {"Li": 0.84, "Hg": -3.37}, "mean_basin_volumes_Å3": {"Li": 4.2, "Hg": 71.5}}, "ground_state": {"method": "r²SCAN", "program": "our DFT code", "energy_above_hull_meV_per_atom": 0, "magnetic_order": "none"}, "run_times": {"this_property": ["Our DFT code, r²SCAN single point with Bader charges (5 atoms, 1,215 k-points): 12 s on 4 vCPUs (Intel Xeon)."]}}